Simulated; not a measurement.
{"material": "P6₃mc MoN(10-11) on Im-3m Ta(110)", "family": "joints between two conductors", "design": {"substrate": "Ta", "film": "MoN", "fit": 1}, "method": "One abrupt interface between two stoichiometric slabs in vacuum, at 0 K, with the film strained to the substrate. Indices are on the axes of each space group's standard setting. Each crystal was relaxed beforehand in r²SCAN+rVV10 in VASP. The learned potential PET-MAD ranked its faces and endings, and with D3 chose the arrangement, and but for magnetic metals and some other magnets set the film's thinning and inner displacements and each slab's far face, which DFT holds as they are. r²SCAN+rVV10 in our DFT code (PAW, 480 eV, dipole correction) relaxed up to 6 Å on each side of the interface, and the same atoms of each slab alone, for up to three pairs of endings. The values are those of the pair with the highest work of separation less the cost of its two cuts, which is the potential's less what the bare slabs gain in DFT.", "check_against_measurements": {"summary": "The works were compared with published values for 30 pairs. The 6 pairs of solid elements, whose values rest on estimated surface energies, were 0.27 J/m² off (root mean square), but the 24 of a metal on a carbide, nitride or boride, mostly measured as liquid drops and then raised by 28% (the median by which the solid metals' calculated surface energies exceed their liquids' measured surface tensions), were 1.3 J/m² too high on average, and their differences hardly beat predicting none (1.15 against 1.26 J/m²). The work functions of 41 faces, nearly all of elements, were 0.31 eV off, and 0.11 eV too low on average. Works between other compounds, and the distance, are unchecked. About a fifth of the library was added after this comparison: most of its magnets, ordered alloys and semimetals, every crystal of over 24 atoms, and those with Pr, Nd or a noble gas.", "properties": {"work of separation": {"bar": "missed, with an error in a change of 1.18 J/m², against a bar of 0.45 and 1.44 for predicting no change", "least_change_taken_as_resolved": "1.45 J/m²"}, "contact potential": {"bar": "missed, with an error in a change of 0.41 eV, against a bar of 0.30 and 0.82 for predicting no change", "least_change_taken_as_resolved": "0.45 eV"}}}, "warnings": ["Nothing tests how far the two crystals would react in time, or whether this interface could be grown. Other faces, endings or oxygen contents can give very different values."], "substrate": {"formula": "Ta", "space_group": "Im-3m", "lattice_lengths_A": [3.294, 3.294, 3.294], "face": "(110)", "cells_in_the_ending": 1, "outer_planes_before_relaxing": "Ta, Ta at 2.3 Å", "bare_work_function_eV": 4.95}, "film": {"formula": "MoN", "space_group": "P6_3mc", "lattice_lengths_A": [5.733, 5.733, 5.637], "face": "(10-11)", "cells_in_the_ending": 1, "outer_planes_before_relaxing": "N₂, Mo₄N at 0.5 Å, N at 0.7 Å, Mo₄N₂ at 2.1 Å", "on_the_relaxed_bare_face": "each element's outermost atom lies at a depth of 0.0 Å for N and 0.4 Å for Mo", "note": "The lattice lengths are the unstrained crystal's, and the bare levels the strained film's.", "bare_work_function_eV": 3.94}, "fit": "2 cells of MoN(10-11) on 11 of Ta(110), with [1-210] along [1-13], in 84.4 Å² and 183 atoms; the film is strained by +2.8% and −4.7% in the plane and +1.1% along its normal", "values": {"work_of_separation_J_per_m2": 4.91, "shortest_distance_across_A": 1.98, "contact_potential_eV": -1.01}, "standard_errors": {}, "definitions": {"work_of_separation_J_per_m2": "The energy to part the interface into two relaxed slabs, with the film still strained.", "shortest_distance_across_A": "The shortest distance between an atom of the substrate and one of the film.", "contact_potential_eV": "The film's work function less the substrate's, on the bare faces that join."}, "search": ["the learned potential PET-MAD, with D3's dispersion, relaxed 32 placings, and has a work of separation of 4.99 J/m² for this one", "MoN ends, before relaxing and in one cell of its face, in N₂, Mo₄N at 0.5 Å, N at 0.7 Å, Mo₄N₂ at 2.1 Å"], "other_endings": [], "bonding": "shortest distance across 1.98 Å (N–Ta, the film's atom first); contacts within 1.17 times their covalent radii and 0.7 Å of both atoms' shortest: N–Ta 14.2 per nm² at 1.98–2.81 Å, Mo–Ta 13.0 per nm² at 2.55–2.98 Å", "structure": {"cell_A": [[0.951, 5.379, 0.0], [-15.214, 2.69, 0.0], [0.0, 0.0, 38.4]], "symbols": "Ta Ta Ta Ta Ta Ta Ta Ta Ta Ta Ta Ta Ta Ta Ta Ta Ta Ta Ta Ta Ta Ta Ta Ta Ta Ta Ta Ta Ta Ta Ta Ta Ta Ta Ta Ta Ta Ta Ta Ta Ta Ta Ta Ta Ta Ta Ta Ta Ta Ta Ta Ta Ta Ta Ta N N Mo Mo Mo Mo N N N N Mo Mo Mo Mo N N N N Mo Mo Mo Mo N N N N Mo Mo Mo Mo N N N N Mo Mo Mo Mo N N N N Mo Mo Mo Mo N N N N Mo Mo Mo Mo N N N N Mo Mo Mo Mo N N N N Mo Mo Mo Mo N N N N Mo Mo Mo Mo N N N N Mo Mo Mo Mo N N N N Mo Mo Mo Mo N N N N Mo Mo Mo Mo N N N N Mo Mo Mo Mo N N N N Mo Mo Mo Mo N N N N Mo Mo Mo Mo N N", "substrate_atoms": 55, "positions_from_the_learned_potential_A": [[-12.36, 2.69, 6.78], [-11.41, 4.03, 8.99], [-12.36, 2.69, 11.35], [-11.41, 4.01, 13.64], [-12.34, 2.61, 15.9], [-13.31, 5.38, 6.78], [-12.36, 6.72, 8.99], [-13.31, 5.38, 11.35], [-12.37, 6.74, 13.7], [-13.26, 5.55, 16.23], [-9.51, 2.69, 6.78], [-8.56, 4.03, 8.99], [-9.51, 2.69, 11.35], [-8.56, 3.95, 13.64], [-9.48, 2.59, 16.06], [-10.46, 5.38, 6.78], [-9.51, 6.72, 8.99], [-10.46, 5.38, 11.35], [-9.5, 6.68, 13.65], [-10.41, 5.27, 15.94], [-6.66, 2.69, 6.78], [-5.71, 4.03, 8.99], [-6.66, 2.69, 11.35], [-5.7, 3.99, 13.71], [-6.6, 2.5, 16.01], [-7.61, 5.38, 6.78], [-6.66, 6.72, 8.99], [-7.61, 5.38, 11.35], [-6.64, 6.68, 13.65], [-7.67, 5.23, 15.86], [-3.8, 2.69, 6.78], [-2.85, 4.03, 8.99], [-3.8, 2.69, 11.35], [-2.82, 4.07, 13.7], [-3.85, 2.73, 15.82], [-4.75, 5.38, 6.78], [-4.75, 1.34, 8.99], [-4.75, 5.38, 11.35], [-4.78, 1.3, 13.7], [-4.86, 5.26, 16.21], [-14.26, 8.07, 6.78], [-14.26, 4.03, 8.99], [0.0, 0.0, 11.35], [-14.25, 4.13, 13.68], [-15.11, 2.97, 15.88], [-0.95, 2.69, 6.78], [0.0, 4.03, 8.99], [-0.95, 2.69, 11.35], [0.01, 4.11, 13.71], [-1.06, 2.83, 16.05], [-1.9, 5.38, 6.78], [-1.9, 1.34, 8.99], [-1.9, 5.38, 11.35], [-1.92, 1.37, 13.69], [-1.83, 5.48, 16.2], [-2.36, 2.75, 31.62], [-1.88, 5.44, 31.61], [-4.07, 1.66, 31.21], [-7.31, 6.4, 31.21], [-7.78, 3.71, 31.2], [-3.6, 4.36, 31.21], [-5.62, 3.32, 31.16], [-5.15, 6.02, 31.17], [-8.56, 2.45, 29.7], [-8.09, 5.15, 29.7], [-5.96, 4.78, 29.67], [-1.95, 5.44, 29.52], [-2.42, 2.77, 29.52], [-6.43, 2.08, 29.67], [-4.28, 1.7, 29.18], [-3.81, 4.39, 29.16], [-6.48, 3.48, 27.96], [-6.0, 6.16, 27.95], [-8.32, 2.41, 27.51], [-4.36, 3.07, 27.48], [-3.87, 5.81, 27.47], [-7.86, 5.11, 27.51], [-1.71, 5.41, 27.34], [-2.18, 2.71, 27.37], [-4.7, 4.54, 25.94], [-5.2, 1.87, 25.92], [-3.04, 1.51, 25.84], [-6.15, 6.15, 25.8], [-6.63, 3.55, 25.82], [-2.57, 4.13, 25.83], [-8.47, 2.43, 25.39], [-8.04, 5.14, 25.37], [-2.67, 5.57, 24.19], [-3.13, 2.88, 24.17], [-4.53, 4.49, 23.75], [-8.61, 3.82, 23.74], [-8.11, 6.58, 23.72], [-5.0, 1.84, 23.76], [-5.98, 6.15, 23.6], [-6.45, 3.47, 23.63], [-1.84, 1.26, 22.15], [-1.39, 3.96, 22.16], [-7.29, 2.26, 22.07], [-3.31, 2.87, 22.03], [-2.82, 5.63, 22.04], [-6.84, 4.91, 22.08], [-4.67, 4.54, 21.61], [-5.17, 1.87, 21.6], [-6.88, 6.33, 20.43], [-7.36, 3.67, 20.42], [-1.64, 1.21, 20.0], [-4.78, 5.91, 19.97], [-5.25, 3.32, 19.93], [-9.22, 2.58, 20.06], [-3.09, 2.82, 19.83], [-2.58, 5.55, 19.82], [-6.07, 2.06, 18.37], [-5.53, 4.77, 18.33], [-3.4, 4.3, 18.32], [-7.56, 3.72, 18.29], [-7.01, 6.4, 18.25], [-4.03, 1.64, 18.32], [-8.86, 5.31, 17.76], [-1.29, 3.89, 17.89], [-9.5, 6.78, 31.62], [-9.96, 4.09, 31.61], [-11.2, 5.69, 31.21], [-0.18, 2.36, 31.21], [0.3, 5.05, 31.2], [-11.68, 3.01, 31.21], [-12.76, 7.36, 31.16], [-13.23, 4.67, 31.17], [-0.48, 3.8, 29.7], [-0.96, 1.11, 29.7], [-14.04, 3.43, 29.67], [-10.03, 4.09, 29.52], [-9.55, 6.8, 29.52], [-13.57, 6.11, 29.67], [-11.41, 5.73, 29.18], [-11.89, 3.05, 29.16], [-13.61, 7.51, 27.96], [-14.08, 4.82, 27.95], [-0.24, 3.76, 27.51], [-11.49, 7.11, 27.48], [-11.95, 4.47, 27.47], [-0.73, 1.08, 27.51], [-9.79, 4.06, 27.34], [-9.31, 6.75, 27.37], [-12.78, 3.2, 25.94], [-12.34, 5.91, 25.92], [-10.17, 5.54, 25.84], [-14.24, 4.81, 25.8], [-13.76, 7.58, 25.82], [-10.65, 2.79, 25.83], [-0.39, 3.77, 25.39], [-0.91, 1.11, 25.37], [-10.76, 4.22, 24.19], [-10.26, 6.91, 24.17], [-12.61, 3.14, 23.75], [-0.52, 5.16, 23.74], [-0.98, 2.55, 23.72], [-12.14, 5.88, 23.76], [-14.06, 4.81, 23.6], [-13.58, 7.5, 23.63], [-8.97, 5.31, 22.16], [-9.46, 2.62, 22.18], [-14.44, 6.29, 22.08], [-10.43, 6.91, 22.05], [-10.89, 4.29, 22.06], [-14.93, 3.54, 22.08], [-12.75, 3.18, 21.63], [-12.3, 5.88, 21.62], [0.24, 2.26, 20.48], [0.71, 4.95, 20.42], [-8.75, 5.33, 19.98], [-12.84, 4.54, 20.01], [-12.37, 7.32, 19.99], [-1.17, 3.85, 20.02], [-10.2, 6.95, 19.88], [-10.66, 4.26, 19.89], [-13.18, 5.98, 18.38], [-13.66, 3.3, 18.43], [-11.49, 3.02, 18.37], [0.55, 4.8, 18.31], [0.16, 2.2, 18.36], [-11.09, 5.72, 18.4], [-1.46, 1.13, 17.56], [-9.38, 2.64, 18.03]], "relaxed_positions_A": [[-12.36, 2.69, 6.78], [-11.41, 4.03, 8.99], [-12.36, 2.69, 11.35], [-11.41, 4.01, 13.62], [-12.32, 2.62, 15.92], [-13.31, 5.38, 6.78], [-12.36, 6.72, 8.99], [-13.31, 5.38, 11.35], [-12.37, 6.74, 13.68], [-13.26, 5.57, 16.23], [-9.51, 2.69, 6.78], [-8.56, 4.03, 8.99], [-9.51, 2.69, 11.35], [-8.57, 3.97, 13.6], [-9.47, 2.58, 16.08], [-10.46, 5.38, 6.78], [-9.51, 6.72, 8.99], [-10.46, 5.38, 11.35], [-9.51, 6.69, 13.63], [-10.44, 5.27, 15.94], [-6.66, 2.69, 6.78], [-5.71, 4.03, 8.99], [-6.66, 2.69, 11.35], [-5.72, 3.98, 13.67], [-6.59, 2.5, 16.01], [-7.61, 5.38, 6.78], [-6.66, 6.72, 8.99], [-7.61, 5.38, 11.35], [-6.65, 6.68, 13.63], [-7.68, 5.22, 15.86], [-3.8, 2.69, 6.78], [-2.85, 4.03, 8.99], [-3.8, 2.69, 11.35], [-2.81, 4.06, 13.67], [-3.86, 2.74, 15.83], [-4.75, 5.38, 6.78], [-4.75, 1.34, 8.99], [-4.75, 5.38, 11.35], [-4.78, 1.31, 13.67], [-4.92, 5.24, 16.24], [-14.26, 8.07, 6.78], [-14.26, 4.03, 8.99], [0.0, 0.0, 11.35], [-14.23, 4.12, 13.64], [-15.06, 2.96, 15.88], [-0.95, 2.69, 6.78], [0.0, 4.03, 8.99], [-0.95, 2.69, 11.35], [0.02, 4.11, 13.69], [-1.09, 2.82, 16.05], [-1.9, 5.38, 6.78], [-1.9, 1.34, 8.99], [-1.9, 5.38, 11.35], [-1.91, 1.37, 13.65], [-1.84, 5.51, 16.15], [-2.37, 2.76, 31.62], [-1.89, 5.45, 31.62], [-4.08, 1.66, 31.22], [-7.32, 6.4, 31.21], [-7.79, 3.72, 31.21], [-3.6, 4.37, 31.21], [-5.63, 3.33, 31.16], [-5.15, 6.02, 31.17], [-8.57, 2.46, 29.71], [-8.1, 5.16, 29.7], [-5.97, 4.79, 29.68], [-1.96, 5.44, 29.52], [-2.43, 2.78, 29.53], [-6.44, 2.08, 29.68], [-4.28, 1.7, 29.18], [-3.82, 4.4, 29.17], [-6.49, 3.48, 27.97], [-6.01, 6.17, 27.96], [-8.33, 2.42, 27.52], [-4.36, 3.08, 27.49], [-3.87, 5.82, 27.48], [-7.87, 5.12, 27.52], [-1.72, 5.41, 27.34], [-2.19, 2.72, 27.37], [-4.7, 4.55, 25.95], [-5.21, 1.88, 25.93], [-3.05, 1.52, 25.84], [-6.16, 6.16, 25.8], [-6.64, 3.56, 25.82], [-2.57, 4.14, 25.83], [-8.48, 2.44, 25.4], [-8.05, 5.15, 25.37], [-2.68, 5.58, 24.2], [-3.14, 2.88, 24.18], [-4.53, 4.5, 23.75], [-8.61, 3.82, 23.75], [-8.12, 6.59, 23.73], [-5.01, 1.85, 23.76], [-5.98, 6.16, 23.61], [-6.45, 3.48, 23.64], [-1.84, 1.26, 22.17], [-1.39, 3.97, 22.18], [-7.3, 2.25, 22.06], [-3.29, 2.86, 22.02], [-2.79, 5.65, 22.04], [-6.84, 4.94, 22.06], [-4.65, 4.55, 21.64], [-5.17, 1.88, 21.61], [-6.94, 6.34, 20.42], [-7.37, 3.67, 20.44], [-1.7, 1.17, 20.06], [-4.8, 5.91, 20.02], [-5.24, 3.34, 19.96], [-9.25, 2.64, 20.08], [-3.11, 2.81, 19.81], [-2.63, 5.55, 19.82], [-6.08, 2.08, 18.39], [-5.49, 4.78, 18.36], [-3.36, 4.26, 18.26], [-7.53, 3.75, 18.26], [-6.98, 6.4, 18.23], [-4.09, 1.66, 18.27], [-8.87, 5.32, 17.75], [-1.29, 3.88, 17.87], [-9.5, 6.79, 31.62], [-9.97, 4.1, 31.62], [-11.21, 5.7, 31.22], [-0.19, 2.37, 31.21], [0.29, 5.06, 31.21], [-11.69, 3.02, 31.21], [-12.76, 7.37, 31.16], [-13.24, 4.68, 31.17], [-0.49, 3.81, 29.71], [-0.97, 1.12, 29.7], [-14.05, 3.44, 29.68], [-10.04, 4.1, 29.52], [-9.56, 6.81, 29.53], [-13.57, 6.12, 29.68], [-11.41, 5.74, 29.18], [-11.9, 3.06, 29.17], [-13.62, 7.52, 27.97], [-14.09, 4.83, 27.96], [-0.25, 3.77, 27.52], [-11.49, 7.12, 27.49], [-11.96, 4.47, 27.48], [-0.73, 1.08, 27.52], [-9.8, 4.07, 27.34], [-9.32, 6.76, 27.37], [-12.79, 3.2, 25.95], [-12.34, 5.91, 25.93], [-10.18, 5.55, 25.84], [-14.24, 4.82, 25.8], [-13.77, 7.59, 25.82], [-10.66, 2.8, 25.83], [-0.4, 3.78, 25.4], [-0.91, 1.12, 25.37], [-10.76, 4.23, 24.2], [-10.27, 6.92, 24.18], [-12.62, 3.15, 23.75], [-0.53, 5.17, 23.75], [-0.99, 2.55, 23.73], [-12.14, 5.88, 23.76], [-14.07, 4.82, 23.61], [-13.59, 7.51, 23.64], [-8.96, 5.31, 22.17], [-9.47, 2.63, 22.21], [-14.43, 6.27, 22.07], [-10.41, 6.89, 22.04], [-10.87, 4.3, 22.06], [-14.91, 3.57, 22.07], [-12.74, 3.19, 21.65], [-12.3, 5.89, 21.62], [0.2, 2.28, 20.46], [0.7, 4.98, 20.43], [-8.8, 5.31, 19.95], [-12.86, 4.52, 20.02], [-12.37, 7.35, 20.01], [-1.2, 3.93, 20.03], [-10.2, 6.97, 19.88], [-10.7, 4.29, 19.89], [-13.17, 5.96, 18.38], [-13.64, 3.27, 18.31], [-11.45, 3.02, 18.34], [0.56, 4.78, 18.32], [0.15, 2.15, 18.36], [-11.11, 5.73, 18.35], [-1.39, 1.07, 17.44], [-9.36, 2.66, 18.05]], "largest_force_eV_per_A": 0.078}, "run_times": ["structure search with the learned potential PET-MAD and D3 (183 atoms): 257 s on 16 vCPUs (Intel Xeon).", "r²SCAN+rVV10 relaxation of a slab in our DFT code, 3 runs (55 to 183 atoms): 86 to 1,307 s each on 16 vCPUs (AMD EPYC).", "r²SCAN+rVV10 single point of a slab in our DFT code, 3 runs (55 to 183 atoms): 35 to 356 s each on 16 vCPUs (AMD EPYC)."]}